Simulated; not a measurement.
{"property": "XPS core-level shifts at a defect", "host": "monoclinic HfO₂", "formula": "HfO2", "space_group": "P2_1/c", "defect": "C on a site of O next to an interstitial Li", "symbol": "C_O–Li_i(-1)", "charge": -1, "series": ["Core-level shifts of C in monoclinic HfO₂", "Core-level shifts of Li in monoclinic HfO₂", "Core-level shifts of the host's atoms around a guest on a site of O next to an interstitial Li in monoclinic HfO₂"], "method": "Every value is calculated by DFT, and not measured, in the plane-wave PAW program VASP 6.6.1. The cell has 144 sites, on a lattice from r²SCAN in our DFT code, with one mean-value k-point, a cutoff of 410 eV and the PAW files C, Hf_sv_GW, Li_GW and O. The start is the lowest state of this charge in an earlier search of many sites, shapes and spins, in r²SCAN and HSE06. Its relaxation is in the meta-GGA r²SCAN, as a closed shell. That state's bonds, charges and core levels are used to choose at most three atoms, within 5.5 Å of the defect. On that structure, r²SCAN, the screened hybrid HSE06 and the GGA PBEsol give each one's binding energy as the difference of two total energies (ΔSCF), without and with a whole core hole. Its electron leaves the cell, the valence electrons relax, and the atoms and the other core electrons are held. The hole has no spin, and there is no spin–orbit coupling. Such an energy holds a constant of the PAW file, so only its shift is given, from a reference in the same supercell. Our own code aligns each cell with the perfect one by its far atoms' core levels, and takes out the potential of a charged defect's images, as Kumagai and Oba's point charges (Phys. Rev. B 89, 195205) in the crystal's calculated static permittivity. Bader charges are from critic2, with the smooth valence density summed in the whole density's basins, so they can differ from all-electron ones. The warm-ups start from neutral atoms' density, which in a charged cell draws a harmless warning from VASP's mixer (BRMIX).", "definitions": "A positive shift is to a higher binding energy. It's that between two peaks of one sample, with one Fermi level, in the limit of few defects. A defect that moves the Fermi level also moves all the peaks together, which isn't counted. A charged defect's own potential is counted, with no screening by free carriers or by a nearby defect of the other sign. The initial-state part is from the Kohn–Sham core level in the ground state, and the screening part is the rest, which is negative where the electrons screen the hole better than at the reference. The final state is the one that an SCF with a closed shell reached, and there are no satellites, widths or intensities. Few atoms lie beside a dilute defect, so a shift doesn't show that its peak could be seen. A small v is a vacancy.", "lab_check": "This method missed its lab check, whose mark was a mean miss of 25%. On 36 shifts of a host's atom with one or two known bonds changed, r²SCAN's mean miss was 0.63 eV, or 56% of the measured shifts' mean size (59% in HSE06 and 52% in PBEsol). Of the 34 that were measured at 0.3 eV or more, it gave 33 the right sign and 1 almost no shift, but it gave the smaller shift of Si–H in silicon the wrong sign. All are lines of O, C, Si, Ge or As, so no metal's line was checked, and none was measured at a lone defect in a bulk crystal. They are of the same bond at a surface, at an interface or in a film, where its strain, screening and charge differ. Our shift was too large in 13 of the 14 where our defect was charged (mostly O–H), and too small in 15 of the 22 where it was neutral. On 6 shifts between two forms of a guest, mostly in heavily doped or implanted samples, r²SCAN's mean miss was 2.55 eV (89%), with every sign right. Most of that miss is from two shifts in SiO₂ between forms of opposite charge, which it made about 2.5 times too large.", "known_error": "In our tests in r²SCAN, a cell about twice as large moved 35 shifts at 16 charged defects by a mean 0.02 eV (1.5% of their mean size) and at most 0.08, and 12 shifts at 6 neutral ones by a mean 0.04 eV (6%) and at most 0.15, at a deep defect in silicon. A cutoff of 600 eV with harder PAW files for the light elements moved 20 shifts by a mean 0.01 eV (0.7%). Like atoms' core levels in the perfect cells differ by up to 0.04 eV, and mostly by under 0.01, so a shift of under 0.1 eV means little. Searching 61 defects again, with three times the random moves, found a lower state at 7 of their 183 stable charges (4%).", "notes": ["In our tests on a few gas molecules, this PAW file for Hf, with its frozen core, made Hf 4f shifts from the HfO₂ molecule's line about 0.3 eV (19%) larger than all-electron ΔSCF's in PySCF."], "lines": [{"line": "C 1s", "atom": "C1", "which": "the defect's own C", "neighbours_in_r²SCAN": "1 Li at 2.13 Å, 4 Hf at 2.13 to 2.18 Å and 3 O at 2.67 to 2.73 Å", "Bader_charge_in_r²SCAN_e": -1.9, "against": "the line of C_i(+4) in the same crystal", "shift_eV": {"r²SCAN": -12.01, "HSE06": -12.11, "PBEsol": -11.26}, "agreement_between_methods": "The three methods agree on the sign. They span 0.85 eV, or 7% of their mean size.", "parts_in_r²SCAN_eV": {"initial_state": -10.51, "screening": -1.5}, "alignment_and_images_included_in_r²SCAN_eV": -0.94, "reference_sites_in_r²SCAN": [{"neighbours": "4 O at 1.39 to 1.43 Å and 4 Hf at 2.61 to 2.81 Å", "Bader_charge_e": 2.1}]}, {"line": "Li 1s", "atom": "Li2", "which": "the defect's own Li", "neighbours_in_r²SCAN": "4 O at 1.84 to 2.13 Å, 1 C at 2.13 Å and 3 Hf at 2.40 to 2.83 Å", "Bader_charge_in_r²SCAN_e": 0.81, "against": "the line of Li_Hf(-3) in the same crystal", "shift_eV": {"r²SCAN": -0.04, "HSE06": -0.16, "PBEsol": -0.14}, "agreement_between_methods": "The three methods don't settle the sign, as at least one is within 0.1 eV of zero. They span 0.12 eV, or 106% of their mean size.", "parts_in_r²SCAN_eV": {"initial_state": 0.96, "screening": -1.0}, "alignment_and_images_included_in_r²SCAN_eV": 0.54, "reference_sites_in_r²SCAN": [{"neighbours": "6 O at 1.94 to 2.52 Å", "Bader_charge_e": 0.89}]}, {"line": "Hf 4f", "atom": "Hf7", "which": "the Hf whose bonds the defect changes most, or one of several such, which is on or near a site of its own, 2.1 Å from the nearest part of the defect", "neighbours_in_r²SCAN": "6 O at 2.11 to 2.31 Å, 1 C at 2.13 Å and 1 Li at 2.40 Å", "Bader_charge_in_r²SCAN_e": 2.46, "against": "the line of Hf in the perfect crystal", "shift_eV": {"r²SCAN": -1.24, "HSE06": -1.27, "PBEsol": -1.15}, "agreement_between_methods": "The three methods agree on the sign. They span 0.12 eV, or 10% of their mean size.", "parts_in_r²SCAN_eV": {"initial_state": -0.88, "screening": -0.36}, "alignment_and_images_included_in_r²SCAN_eV": -0.17, "reference_sites_in_r²SCAN": [{"neighbours": "7 O at 2.04 to 2.25 Å", "Bader_charge_e": 2.65}]}], "structure_in_r²SCAN": {"shape": "One C lies on a 4-fold site of O, with 1 Li at 2.13 Å, 4 Hf at 2.13 to 2.18 Å and 3 O at 2.67 to 2.73 Å. One Li lies between the sites, with 4 O at 1.84 to 2.13 Å, 1 C at 2.13 Å and 3 Hf at 2.40 to 2.83 Å. Those two atoms are 2.13 Å apart. The site of O that holds C is of kind 1 of 2, which has 4 Hf at 2.14 to 2.25 Å in the perfect crystal.", "largest_force_eV_per_Å": 0.03, "triplet_above_the_closed_shell_at_this_structure_and_k_point_eV": 3.11, "nearest_and_most_shifted_atoms": {"columns": "atom, x, y and z (Å from the defect's middle), Bader charge (e), and initial-state shift (eV; C 1s, Hf 4f, Li 1s and O 1s) from its own site in the perfect crystal, or for one of the defect's own atoms from its reference", "rows": ["C1 -0.941 -0.475 0.160 -1.90 -10.51", "Li2 0.941 0.475 -0.160 +0.81 +0.96", "O3 1.842 -0.996 -0.785 -1.34 -0.02", "O4 1.265 1.535 -1.704 -1.35 -0.04", "O5 1.370 -0.096 1.823 -1.33 -0.20", "O6 0.810 2.354 0.824 -1.33 -0.14", "Hf7 -0.532 0.959 1.678 +2.46 -0.88", "Hf8 -2.519 -1.582 1.108 +2.51 -0.81", "Hf9 -0.001 -2.051 -1.005 +2.52 -0.71", "Hf10 -2.101 0.491 -1.415 +2.52 -0.82", "Hf11 3.091 0.499 -1.539 +2.61 -0.06", "O12 -3.412 -0.948 -0.742 -1.29 -0.42", "O13 -1.576 2.115 -0.033 -1.35 -0.37", "O14 -0.546 -0.627 -2.535 -1.35 -0.30", "O15 -1.486 -0.573 2.886 -1.34 -0.18", "O16 -1.516 -3.259 -0.039 -1.35 -0.27", "O17 -4.311 -2.748 0.851 -1.30 -0.38", "O18 1.240 -3.618 -1.752 -1.30 -0.40"]}, "references": {"C_i(+4)": "One C lies between the sites, with 4 O at 1.39 to 1.43 Å and 4 Hf at 2.61 to 2.81 Å. Of the host's other atoms, these have drawn apart: Hf–O from 2.14 to 2.90 Å, O–Hf from 2.16 to 2.97 Å and Hf–O from 2.14 to 2.81 Å.", "Li_Hf(-3)": "One Li lies on a 7-fold site of Hf, with 6 O at 1.94 to 2.52 Å."}, "primitive_cell_Å": ["5.1136 0.0000 -0.0068", "0.0000 5.1816 0.0000", "-0.8647 0.0000 5.2237"], "supercell_matrix": [[-1, 2, -1], [1, 2, 1], [2, -1, -1]], "nearest_image_Å": 12.4}, "run_times": ["r²SCAN relaxation in VASP, with core levels and a triplet's single point, 3 runs (144 to 145 atoms): 564 to 1,769 s each on 16 vCPUs (AMD EPYC).", "r²SCAN relaxation of the perfect cell in VASP, with core levels and Bader charges (144 atoms): 341 s on 16 vCPUs (AMD EPYC).", "r²SCAN single point in VASP, and its Bader charges in critic2, 4 runs (144 to 145 atoms): 232 to 282 s each on 16 vCPUs (AMD EPYC, Intel Xeon).", "r²SCAN single points without a core hole and with each, in VASP, from a semilocal warm-up, 5 runs (144 to 145 atoms): 415 to 1,360 s each on 16 vCPUs (AMD EPYC).", "HSE06 single point without a core hole, in VASP, from a semilocal warm-up, 4 runs (144 to 145 atoms): 1,096 to 2,085 s each on 16 vCPUs (AMD EPYC, Intel Xeon).", "HSE06 single point with a core hole, in VASP, from a semilocal warm-up, 8 runs (144 to 145 atoms): 1,099 to 2,326 s each on 16 vCPUs (AMD EPYC, Intel Xeon).", "PBEsol single points without a core hole and with each, in VASP, from a semilocal warm-up, 5 runs (144 to 145 atoms): 272 to 730 s each on 16 vCPUs (AMD EPYC, Intel Xeon).", "PBEsol single point without a core hole, in VASP, from a semilocal warm-up (144 atoms): 222 s on 16 vCPUs (AMD EPYC)."]}